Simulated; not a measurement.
{"formula": "Ti2CN", "space_group": "R-3m", "property": "surface energy and work function", "of": {"face": "(1 0 -1 1)", "terminations": ["half a plane of Ti, with N at 0.64 Å beneath it as cut", "half a plane of Ti, with C at 0.65 Å beneath it as cut"]}, "method": {"name": "r²SCAN on a slab", "program": "dft", "known_error": "In our r²SCAN tests, work functions were 0.2 eV too low on average and up to 0.7 (37 faces of 16 crystals), and five elements' mean surface energies within 21% of measurement; compounds' are untested."}, "notes": ["The surface stress is rough: in our test on one face of a metal, it went from 0.8 to 1.9 N/m with the mesh and the thickness.", "The cut leaves half of one plane on each side, and a face that ends in a whole plane can have very different values.", "The cut breaks 52.6 Ti–Ti (3.01 to 3.05 Å), 16.5 Ti–C (2.13 Å) and 16.5 Ti–N (2.15 Å) bonds per nm², for the two new faces together.", "The slab's two sides differ, so its energy and stress are their means, and any pair of numbers is in the order of the terminations.", "The slab is bare and stoichiometric. A learned potential (PET-OMat) chose its cut and starting positions, from which r²SCAN relaxed it, with its middle held. A reconstruction may have been missed, and no other thickness was tried."], "caution": "The crystal's structure or ground state is in some doubt; see the notes after the results.", "values": {"mean_surface_energy_J_per_m2": 2.96, "work_function_eV": [2.2, 2.67], "mean_tensile_surface_stress_averaged_over_directions_N_per_m": 0.1, "outer_atoms_move_out_from_slab_middle_A": [{"Ti": -0.19}, {"Ti": -0.15}]}, "structure": {"cell": {"a": 3.023, "c": 14.855}, "sites": [["Ti", "6c", 0, 0, 0.2508], ["C", "3a", 0, 0, 0], ["N", "3b", 0, 0, 0.5]], "relaxed_in": "r²SCAN", "starting_structure": "a calculated one from the Materials Project", "slab": {"atoms": 48, "thickness_A": 15.5, "surface_cell": {"a": 5.25, "b": 6.05, "gamma": 73.3}}}, "ground_state": {"method": "r²SCAN", "program": "dft", "energy_above_hull_meV_per_atom": 8, "magnetic_order": "none"}, "notes_on_the_results": {"notes": ["Another cut of this face gives 3.16 J/m², as the mean of its two sides.", "Another cut of this face gives 2.75 J/m².", "The remaining notes are on the crystal's structure and ground state.", "The crystal lies 8 meV per atom above another structure of this formula, one from our own calculations in space group I4_1/amd."]}, "run_times": {"this_property": ["The learned potential PET-OMat, first guess at the structure, which DFT may not use (4 atoms): 8 s on 4 vCPUs (AMD EPYC).", "The learned potential PET-OMat, screening and relaxations of candidate slabs, 3 runs (at most 112 atoms): from 19 s (1 face) to 54 s (12 faces) on 16 vCPUs (Intel Xeon), summing to 1.7 min.", "r²SCAN relaxation in a fixed cell (28 atoms, 72 k-points, cell with vacuum, 5 steps): 3 s on one H100 GPU.", "r²SCAN relaxation in a fixed cell, 4 runs (cell with vacuum): from 16 s (24 atoms, 84 k-points, 5 steps) to 1.7 min (48 atoms, 42 k-points, 6 steps) on 16 vCPUs (AMD EPYC), summing to 4.0 min.", "r²SCAN single point (28 atoms, 162 k-points, cell with vacuum): 3 s on one H100 GPU.", "r²SCAN single point, 2 runs (4 atoms): 39 s (5,022 k-points) and 43 s (5,148 k-points) on 4 vCPUs.", "r²SCAN single point, 6 runs: from 18 s (8 atoms, 2,772 k-points) to 2.1 min (48 atoms, 99 k-points, cell with vacuum) on 16 vCPUs (AMD EPYC), summing to 5.4 min.", "Together these used 3.0 vCPU-hours and 7 s of an H100.", "These runs were for 5 cuts of its faces together."]}}